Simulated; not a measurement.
{"formula": "Ti4AlGe6Si", "space_group": "I-4m2", "property": "relaxed structure and formation energy", "method": {"name": "r²SCAN", "program": "dft", "known_error": "On alloys and other crystals with few anions or none in our tests, it missed measured formation enthalpies by 0.05 eV per atom and volumes by 1.5% on average. Its competing phases and elements may have used any of our builds. Put on one zero, their energies agreed within 0.13 meV per atom in nine of ten, but about one magnetic run in fifty ended in another state."}, "notes": ["A learned potential took the relaxation's first steps, and DFT finished it. No distortion of lower symmetry was looked for, except any that an order of spins or orbitals brings, so the crystal may be unstable against one.", "The hull is built from a list of measured and predicted phases of these elements, in the same method. Most of those were relaxed by a learned potential and then loosely by DFT, which in a few left the potential's cell as it was.", "In our tests the cohesive energies of 22 transition metals missed by 0.4 eV per atom on average, and a compound carries its elements' errors in proportion.", "The states at the Fermi level are averaged over about 0.1 eV.", "A label such as Ti1 counts that element's sites, in the structure's order.", "Our list of phases has no other structure of this formula, so none was compared."], "values": {"formation_energy_eV_per_atom": -0.461, "energy_above_hull_meV_per_atom": 19, "cohesive_energy_eV_per_atom": 4.65, "band_gap_eV": 0.0, "states_at_fermi_level_per_eV_per_atom": 0.22, "unenhanced_sommerfeld_coefficient_mJ_per_K2_per_mol_of_atoms": 0.53, "density_g_per_cm3": 6.02, "volume_Å3_per_atom": 15.69, "magnetic_order": "none", "dimensions_of_bonding": 3, "is_polar": false, "nearest_neighbours_Å": {"Al–Ge": 2.58, "Ge–Ge": 2.58, "Ge–Si": 2.58, "Ti–Ge": 2.62}, "neighbours": {"Ti1": "8 Ge (4 at 2.66, 2 at 2.72 and 2 at 3.08 Å), 2 Si at 2.72 Å and 2 Ti at 3.45 Å", "Ti2": "8 Ge (4 at 2.62, 2 at 2.80 and 2 at 2.91 Å), 2 Al at 2.80 Å and 2 Ti at 3.45 Å", "Al": "8 Ge (4 at 2.58 and 4 at 3.15 Å) and 4 Ti at 2.80 Å [distorted cuboctahedron]", "Ge1": "4 Al at 2.58 Å and 4 Ti at 2.80 Å", "Ge2": "4 Si at 2.58 Å and 4 Ti at 2.72 Å", "Ge3": "2 Ge at 2.58 Å and 6 Ti (4 at 2.66 and 2 at 2.91 Å)", "Ge4": "2 Ge at 2.58 Å, 6 Ti (4 at 2.62 and 2 at 3.08 Å) and 2 Al at 3.15 Å", "Si": "4 Ge at 2.58 Å and 4 Ti at 2.72 Å"}, "shortest_distances_of_other_pairs_Å": {"Al–Al": 3.65, "Si–Si": 3.65}, "lowest_mixture_of_other_formulas": [{"formula": "Ti2AlGe3", "space_group": "Amm2", "share_of_atoms": 0.5, "formation_energy_eV_per_atom": -0.473, "structure_is_from": "the Materials Project"}, {"formula": "Ge", "share_of_atoms": 0.183}, {"formula": "TiSi", "space_group": "Pnma", "share_of_atoms": 0.167, "formation_energy_eV_per_atom": -0.796, "structure_is_from": "the Materials Project"}, {"formula": "Ti5Ge4", "space_group": "Pnma", "share_of_atoms": 0.15, "formation_energy_eV_per_atom": -0.737, "structure_is_from": "the Materials Project"}], "energy_above_that_mixture_meV_per_atom": 19}, "structure": {"cell": {"a": 3.649, "c": 28.274}, "sites": [["Ti", "4e", 0, 0, 0.1785], ["Ti", "4f", 0, 0.5, 0.0751], ["Al", "2a", 0, 0, 0], ["Ge", "2b", 0, 0, 0.5], ["Ge", "2c", 0, 0.5, 0.25], ["Ge", "4e", 0, 0, 0.3446], ["Ge", "4f", 0, 0.5, 0.591], ["Si", "2d", 0, 0.5, 0.75]], "relaxed_in": "r²SCAN", "before_relaxation": {"source": "a calculated one, made by putting other elements into a structure from the Materials Project or the Crystallography Open Database and relaxing it with the learned potential PET-OMat", "space_group": "I-4m2", "cell": {"a": 3.693, "c": 28.231}, "sites": [["Ti", "4e", 0, 0, 0.1786], ["Ti", "4f", 0, 0.5, 0.0755], ["Al", "2a", 0, 0, 0], ["Ge", "2b", 0, 0, 0.5], ["Ge", "2c", 0, 0.5, 0.25], ["Ge", "4e", 0, 0, 0.3437], ["Ge", "4f", 0, 0.5, 0.5912], ["Si", "2d", 0, 0.5, 0.75]]}}, "notes_on_the_results": {"notes": ["The formation energy is relative to ω-Ti (lower in r²SCAN than its usual form), fcc Al, diamond Ge and diamond Si.", "No lower state came from starting with parallel spins."]}, "run_times": {"relaxation_and_ground_state": ["The learned potential PET-MAD, first guess at the structure, which DFT may not use (12 atoms): 14 s on 4 vCPUs (AMD EPYC).", "r²SCAN single point, 5 runs (12 atoms): from 12 s (200 k-points, light settings) to 28 s (484 k-points) on 4 vCPUs (AMD EPYC), summing to 92 s.", "r²SCAN relaxation (12 atoms, 200 k-points, 6 steps): 8 s on 16 vCPUs (AMD EPYC).", "r²SCAN single point with band energies (12 atoms, 256 k-points, bands at 151 k-points): 17 s on 16 vCPUs (AMD EPYC).", "Together these used 14 vCPU-minutes."]}}